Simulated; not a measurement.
{"formula": "Ca6Sb2AsP", "space_group": "P2_1/c", "property": "point defect", "of": {"defect": "La on Ca's site", "site": ["Ca", "4e", 0.1357, 0.1926, 0.4413]}, "method": {"name": "r²SCAN+rVV10 supercell at one k-point, searched from several starting structures in PBEsol, corrected for its size, and set against HSE06's band edges", "program": "VASP 6.6.1, with our DFT code for the band edges and the permittivity, our DFT code for the search for higher spins, and pydefect 0.10.1 for the correction"}, "notes": ["Only the nearest neighbours are listed, so longer bonds may be left out.", "The remaining notes are on the crystal's structure and ground state.", "The gap in r²SCAN+rVV10 is typically 20 to 30% too narrow, by our tests."], "caution": "Some of these results are doubtful; see the notes after them.", "structure": {"cell": {"a": 7.446, "b": 7.862, "c": 12.933, "beta": 125.13}, "sites": [["Ca", "4e", 0.1357, 0.1926, 0.4413], ["Ca", "4e", 0.251, 0.6976, 0.4402], ["Ca", "4e", 0.3712, 0.0525, 0.2526], ["Sb", "4e", 0.2296, 0.0696, 0.7498], ["As", "2a", 0, 0, 0], ["P", "2d", 0.5, 0, 0.5]], "relaxed_in": "r²SCAN+rVV10", "starting_structure": "a calculated one from the Alexandria database"}, "values": {"host_band_gap_eV": 1.69, "stable_charges": [1, 0], "further_charges_may_be_stable": true, "transition_levels": [{"charges": "+1/0", "above_valence_band_eV": null, "below_conduction_band_eV": null}], "formation_energy_with_fermi_level_at_valence_band_top_eV": {"+1": -0.29, "0": null, "-1": 3.02}, "formation_energy_with_fermi_level_in_mid_gap_eV": 0.56, "growth_for_these_energies": {"favours_the_defect": "most", "chemical_potentials_from_elements_at_0_K_eV": {"La": -2.0, "Ca": -1.14}, "in_equilibrium_with": ["the phases into which the crystal would decompose, in its place", "solid Ca₃As₂ from our own calculations", "solid Ca₁₆Sb₁₁ from Alexandria", "solid Ca₅Sb₂As (structure by analogy)", "solid Ca₃SbP from Alexandria", "solid Ca₃LaP₃ from Alexandria"]}, "unpaired_electrons": {"+1": 0, "0": 1}}, "ground_state": {"method": "r²SCAN+rVV10", "program": "our DFT code", "energy_above_hull_meV_per_atom": 13, "magnetic_order": "none"}, "notes_on_the_results": {"notes": ["Charges from +1 to −1 were calculated, in a supercell of 60 atoms whose images lie 10.8 Å apart. There, at one mean-value k-point, away from Γ, VASP relaxed twelve defect structures with PBEsol, and then, with r²SCAN+rVV10, the best at each charge that the defect held. A relaxation stops, often at its first step in the second functional, once it is predicted to gain under 4 meV more in the first or 8 meV in the second, and that gain is counted. One that runs out of steps may have up to 50 meV left. The size correction (after Kumagai and Oba) uses a static permittivity of 16 to 28 by axis. Of three sites it is on the one that is lowest at a charge of +1, by 0.01 and 0.13 eV in PBEsol. Its other charges were started only there, and on another site its levels may differ.", "Aligned by the mean electrostatic potential, HSE06's valence-band top lies 0.17 eV below r²SCAN+rVV10's, and its conduction-band bottom 0.10 eV above r²SCAN+rVV10's, whose gap is 1.43 eV with the supercell's settings. These values leave out spin–orbit coupling, which narrows the ground state's gap by 0.07 eV. Unless it is said below, a deep level stays put while those edges move, so its depth changes by that edge's shift.", "It isn't known whether the defect can turn negative.", "At a charge of +1, it has 1 P at 2.83 Å, 1 As at 2.92 Å and 3 Sb at 3.16 to 3.55 Å, where Ca had 1 P at 2.80 Å, 1 As at 2.88 Å and 2 Sb at 3.17 to 3.48 Å. At a charge of 0, with one unpaired electron and 39% of the atoms' spin on one La, it has 1 P at 2.89 Å, 1 As at 2.94 Å and 3 Sb at 3.21 to 3.57 Å, where Ca had 1 P at 2.80 Å, 1 As at 2.88 Å and 3 Sb at 3.17 to 3.76 Å.", "These energies put the crystal 13 meV per atom above its competing phases of other formulas, which is within the functional's error, so it is taken as level with them, which narrows the chemical potentials' range or fixes them.", "Where a closed shell's last filled and first empty orbitals lay close in energy and were at least partly localised, our DFT code relaxed it in r²SCAN+rVV10 both without spin and as a triplet. For the charge of −1, where they lay 0.09 eV apart, the triplet was then relaxed in VASP too, and there it lies 0.38 eV lower than the closed shell once the spread carriers have moved with the band edges (0.18 eV lower before), and so takes its place. No state with opposed spins and no net moment was sought.", "The following capture's numbers are only for information, and aren't settled, since the energy of one of its two charges isn't. At a charge of 0 the defect can capture a hole from the valence-band top, which frees 1.53 eV. The atoms then move, by 3.4 amu^½ Å in mass-weighted distance, and give 0.31 eV to phonons, so the emission peaks at 1.21 eV. Of that relaxation, 0.11 eV is the correction for the cell's size, mostly for the ions' polarisation beyond it. The motion and its forces are only those within the cell. By the forces that set off that motion, the phonons' mean energy is 22 meV, and so the Huang–Rhys factor is 14. That makes the band 0.20 eV wide at half its height in the cold, and 0.31 eV at 300 K. The two states' parabolas cross 1.2 eV up, which is the classical barrier to capture without light. Any error in HSE06's gap passes into these energies.", "Where La has a partly filled d or f shell, its levels are less sure, since r²SCAN misplaces such a shell. At a charge of −1 the extra electrons spread widely from each of the search's usual starting structures that settled in PBEsol, whose conduction band lies too low. So four distorted starting structures were relaxed again at a k-point where that band lies 0.10 eV higher. None gave a settled structure with those electrons localised in the gap. The triplet at that charge comes from a separate test. A DX centre isn't ruled out.", "At a charge of 0 the electron settles on La, whose empty 4f levels r²SCAN puts too low, so that charge's energy and levels aren't settled.", "These numbers aren't settled, and are only for information. With the Fermi level at the valence-band top, the formation energy came out at 1.24 eV at a charge of 0. Counted from the valence-band top, the runs put the level (+1/0) at 1.53 eV.", "With the Fermi level less than 0.29 eV above the valence-band top its energy is below zero, so it would form until it had pushed the Fermi level back."], "on_the_method": {"known_error": "Twenty donors' levels were 0.15 eV from measured ones on average, but the seven deeper than 0.1 eV were 0.4 off and the worst 1.4; formation energies were 0.5 eV off for Schottky and Frenkel pairs, nearly all in halides, and a like calculation of neutral oxygen vacancies was 0.8 eV off."}}, "run_times": {"this_property": ["Our DFT code, r²SCAN single point (20 atoms, 18 k-points): 20 s on 4 vCPUs (AMD EPYC).", "Our DFT code, r²SCAN single point (20 atoms, 72 k-points): 15 s on 16 vCPUs (AMD EPYC).", "Our DFT code, r²SCAN single point with band energies (20 atoms, 18 k-points, bands at 53 k-points): 15 s on 16 vCPUs (AMD EPYC).", "Our DFT code, r²SCAN single point with band energies (20 atoms, 18 k-points, bands at 5 k-points): 20 s on 4 vCPUs (AMD EPYC).", "Our DFT code, HSE06 single point (20 atoms, 24 k-points): 3.8 min on 32 vCPUs (AMD EPYC).", "Our DFT code, r²SCAN single point with band energies (20 atoms, 36 k-points, bands at 4 k-points): 11 s on 16 vCPUs (AMD EPYC).", "Our DFT code, r²SCAN DFPT Γ-point phonons, permittivity and Born charges with their ground state (20 atoms, 36 k-points, further k-points of its own for the field's response): 3.1 min on 16 vCPUs (Intel Xeon).", "pydefect, finite-size charge corrections, 22 runs: 2 to 5 s each on 4 vCPUs (AMD EPYC), summing to 69 s.", "Our DFT code, r²SCAN+rVV10 relaxation of a supercell's atoms, to compare its spins, 2 runs (60 atoms, 1 k-point): 84 s (2 steps) and 7.8 min (spin-polarised, 6 steps) on 4 vCPUs (Intel Xeon).", "Its runs, timed or not, include those on the perfect crystal, and any on an element, but not those behind its hull of competing phases."]}}